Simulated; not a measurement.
{"formula": "Sc2Rh5P2", "space_group": "P4/mmm", "property": "relaxed structure and formation energy", "method": {"name": "r²SCAN", "program": "dft", "known_error": "On compounds other than oxides and halides in our tests, it missed measured formation enthalpies by 0.06 eV per atom and volumes by 1.6% on average. Its competing phases and elements may have used any of our builds. Put on one zero, their energies agreed within 0.13 meV per atom in nine of ten, but about one magnetic run in fifty ended in another state."}, "notes": ["A learned potential took the relaxation's first steps, and DFT finished it. No distortion of lower symmetry was looked for, except any that an order of spins or orbitals brings, so the crystal may be unstable against one.", "The hull is built from a list of measured and predicted phases of these elements, in the same method. Most of those were relaxed by a learned potential and then loosely by DFT, which in a few left the potential's cell as it was.", "In our tests the cohesive energies of 22 transition metals missed by 0.4 eV per atom on average, and a compound carries its elements' errors in proportion.", "The states at the Fermi level are averaged over about 0.1 eV.", "A label such as Sc1 counts that element's sites, in the structure's order.", "The formation energy is relative to hcp Sc (ferromagnetic in r²SCAN, unlike the real metal; the moments lower that metal by about 40 meV per Sc atom), fcc Rh and black P (measured enthalpies usually start from red P or else from white P, which lies higher).", "Our list of phases has no other structure of this formula, so none was compared."], "values": {"formation_energy_eV_per_atom": -1.037, "energy_above_hull_meV_per_atom": 17, "cohesive_energy_eV_per_atom": 5.71, "band_gap_eV": 0.0, "states_at_fermi_level_per_eV_per_atom": 0.39, "unenhanced_sommerfeld_coefficient_mJ_per_K2_per_mol_of_atoms": 0.91, "density_g_per_cm3": 8.27, "volume_Å3_per_atom": 14.87, "magnetic_order": "none", "dimensions_of_bonding": 3, "is_polar": false, "nearest_neighbours_Å": {"Rh–P": 2.26, "Sc–Rh": 2.82}, "neighbours": {"Sc1": "12 Rh (4 at 2.82 and 8 at 2.84 Å) [cuboctahedron]", "Sc2": "8 Rh at 2.96 Å and 8 P at 3.04 Å", "Rh1": "4 Sc at 2.82 Å, 8 Rh at 2.84 Å and 2 P at 3.07 Å", "Rh2": "2 P at 2.26 Å (124° apart), 6 Rh (4 at 2.82 and 2 at 2.84 Å) and 4 Sc (2 at 2.84 and 2 at 2.96 Å)", "P": "5 Rh (4 at 2.26 and 1 at 3.07 Å), 1 P at 2.26 Å and 4 Sc at 3.04 Å"}, "shortest_distances_of_other_pairs_Å": {"Sc–Sc": 3.99}, "lowest_mixture_of_other_formulas": [{"formula": "Sc3Rh7P4", "space_group": "C2/m", "share_of_atoms": 0.648, "formation_energy_eV_per_atom": -1.153, "structure_is_from": "Alexandria"}, {"formula": "Sc2Rh6P", "space_group": "Fm-3m", "share_of_atoms": 0.333, "formation_energy_eV_per_atom": -0.862, "structure_is_from": "Alexandria"}, {"formula": "ScRh", "space_group": "Pm-3m", "share_of_atoms": 0.018, "formation_energy_eV_per_atom": -1.075, "structure_is_from": "the Materials Project"}], "energy_above_that_mixture_meV_per_atom": 17}, "structure": {"cell": {"a": 3.992, "c": 8.4}, "sites": [["Sc", "1a", 0, 0, 0], ["Sc", "1b", 0, 0, 0.5], ["Rh", "1c", 0.5, 0.5, 0], ["Rh", "4i", 0, 0.5, 0.2399], ["P", "2h", 0.5, 0.5, 0.3654]], "relaxed_in": "r²SCAN", "before_relaxation": {"source": "a calculated one from the Alexandria database", "space_group": "P4/mmm", "cell": {"a": 4.027, "c": 8.439}, "sites": [["Sc", "1a", 0, 0, 0], ["Sc", "1b", 0, 0, 0.5], ["Rh", "1c", 0.5, 0.5, 0], ["Rh", "4i", 0, 0.5, 0.2407], ["P", "2h", 0.5, 0.5, 0.3666]]}}, "notes_on_the_results": {"notes": ["Through its 8 P, Sc2 shares faces with 4 Sc, and edges with 4 Sc. That count leaves out Rh.", "The relaxed crystal is itself among the listed phases, one from Alexandria.", "No lower state came from starting with parallel or opposed spins."]}, "run_times": {"relaxation_and_ground_state": ["The learned potential PET-MAD, first guess at the structure, which DFT may not use (9 atoms): 15 s on 4 vCPUs (AMD EPYC).", "r²SCAN single point, 10 runs: from 9 s (9 atoms, 64 k-points, spin-polarised) to 27 s (18 atoms, 150 k-points, spin-polarised, light settings) on 4 vCPUs (AMD EPYC), summing to 2.5 min.", "r²SCAN single point, 2 runs (18 atoms, spin-polarised, light settings): 17 s (150 k-points) and 18 s (196 k-points) on 16 vCPUs (AMD EPYC).", "r²SCAN relaxation (9 atoms, 294 k-points, 5 steps): 17 s on 4 vCPUs (AMD EPYC).", "r²SCAN single point with band energies (9 atoms, 384 k-points, bands at 164 k-points): 10 s on 16 vCPUs (AMD EPYC).", "Together these used 24 vCPU-minutes."]}}